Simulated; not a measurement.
{"formula": "LiCu2AsS4", "space_group": "I-42m", "property": "effective masses", "method": {"name": "r²SCAN without spin–orbit coupling or phonons, as the bare bands' conductivity masses, averaged over each edge's carriers at 300 K", "program": "The DFT code and BoltzTraP2 26.3.1"}, "notes": ["A carrier's mass is the harmonic mean over directions.", "The distance to the next band is the least at one k-point, among the states within 0.1 eV of the edge.", "Spin–orbit coupling splits a degenerate valence top, and can make the holes' density-of-states mass lighter.", "Coordinates of k are in the reciprocal axes of the conventional cell.", "The remaining notes are on the crystal's structure and ground state.", "r²SCAN puts Cu's and Ag's filled d levels too high, so such a compound's gap is typically 0.6 to 1.1 eV too narrow, and can close."], "caution": "Some of these results are doubtful; see the notes after them.", "structure": {"cell": {"a": 5.449, "c": 10.134}, "sites": [["Li", "2a", 0, 0, 0], ["Cu", "4d", 0, 0.5, 0.25], ["As", "2b", 0, 0, 0.5], ["S", "8i", 0.2324, 0.2324, 0.3702]], "relaxed_in": "r²SCAN", "starting_structure": "a calculated one from the Alexandria database"}, "values": {"electron_mass_mₑ": 1.2, "electron_masses_by_direction_mₑ": {"in the ab plane": 0.85, "along c": 5.8}, "electron_density_of_states_mass_mₑ": 2.2, "effective_density_of_conduction_states_at_300_K_per_cm3": 8e+19, "conduction_bottom_at": "zone-boundary point k = (0.5, 0.5, 0)", "distance_to_the_next_conduction_band_eV": 1.19, "hole_mass_mₑ": 0.89, "hole_masses_by_direction_mₑ": {"in the ab plane": 0.86, "along c": 0.95}, "hole_density_of_states_mass_mₑ": 1.7, "effective_density_of_valence_states_at_300_K_per_cm3": 5.8e+19, "valence_top_at": "Γ", "distance_to_the_next_valence_band_eV": 0.0}, "ground_state": {"method": "r²SCAN", "program": "dft", "energy_above_hull_meV_per_atom": 12, "magnetic_order": "none"}, "notes_on_the_results": {"notes": ["Two bands meet at the valence top, to within 5 meV.", "The gap of these bands, 0.83 eV, is well under HSE06's with spin–orbit coupling, 1.68, so their edges may be other states than the real ones, or have other shapes."], "on_the_method": {"known_error": "These bands' gap is far from HSE06's, which our tests don't cover, and a light band's mass can then be off by a factor of two or more."}}, "run_times": {"this_property": ["r²SCAN single point with band energies, 2 runs (8 atoms, 147 k-points): 8 s (bands at 122 k-points) and 20 s (bands at 46 k-points) on 4 vCPUs.", "r²SCAN single point with band energies, 4 runs (8 atoms, 147 k-points): from 17 s (bands at 231 k-points) to 26 s (bands at 320 k-points) on 16 vCPUs (Intel Xeon), summing to 87 s.", "BoltzTraP2, band interpolation and Boltzmann transport (8 atoms, 4 bands, 612 irreducible k-points): 29 s on 4 vCPUs (AMD EPYC).", "Together these used 27 vCPU-minutes."]}}